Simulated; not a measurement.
{"formula": "Mn3WO6", "space_group": "R-3", "property": "Raman spectrum", "method": {"name": "harmonic modes at Γ, from force constants by displacements in r²SCAN+U, and Raman tensors by perturbation theory in PBEsol, with Placzek's formula for a powder's areas at 532 nm and 300 K, off resonance", "program": "The DFT code, with our own scripts for the modes, their symmetries and their areas", "known_error": "In our tests on 11 magnets with a gap, ten of them with a U, half of 62 measured Raman lines were met within 1.2%, and nine in ten within 3.8%."}, "notes": ["Strongest means of largest area. Widths aren't calculated, and a narrow line may stand taller.", "At third order the DFT code takes a magnet only in a GGA without a U, whose gap is usually far too narrow, and the response may then be several times too large. So the lines' areas, the permittivity and any longitudinal frequency are unsettled, and nothing that rests on them counts as a value.", "Only a few kinds of bond are examined in naming a mode's motion, so it may also stretch others.", "The magnetic order has less symmetry than the atoms, and the modes are averaged over its domains, so any splitting that it causes is left out.", "Scattering by magnons is left out.", "The values leave out spin–orbit coupling.", "The remaining notes are on the crystal's structure and ground state.", "In our tests on oxides of divalent Mn or Ni, the gap in r²SCAN with a U was mostly too narrow, by up to 1.8 eV.", "r²SCAN+U can choose the wrong magnetic order, or give one to a crystal that really has none."], "caution": "Some of these results are doubtful; see the notes after them.", "structure": {"cell": {"a": 8.89, "c": 10.475}, "sites": [["Mn", "18f", 0.039, 0.2684, 0.2103], ["W", "3a", 0, 0, 0], ["W", "3b", 0, 0, 0.5], ["O", "18f", 0.0194, 0.1817, 0.8893], ["O", "18f", 0.0257, 0.1929, 0.3996]], "relaxed_in": "r²SCAN+U (U = 1.7 eV on Mn and 3 eV on W)", "starting_structure": "a measured one from the Crystallography Open Database"}, "values": {"lines_allowed_by_symmetry": 18, "strongest_line_cm-1": null, "strongest_line_percent_of_area": null, "strongest_line_efficiency_1e-9_per_cm_per_sr": null, "total_efficiency_1e-9_per_cm_per_sr": null, "lines": [{"frequency_cm-1": 136, "symmetry": "Eg", "area_percent_of_strongest": null, "kinetic_energy_and_motion": "Mn 73%, O 27%"}, {"frequency_cm-1": 163, "symmetry": "Ag", "area_percent_of_strongest": null, "kinetic_energy_and_motion": "Mn 87%"}, {"frequency_cm-1": 164, "symmetry": "Ag", "area_percent_of_strongest": null, "kinetic_energy_and_motion": "Mn 94%"}, {"frequency_cm-1": 179, "symmetry": "Eg", "area_percent_of_strongest": null, "kinetic_energy_and_motion": "Mn 71%, O 29%"}, {"frequency_cm-1": 197, "symmetry": "Eg", "area_percent_of_strongest": null, "kinetic_energy_and_motion": "O 75%, Mn 25%"}, {"frequency_cm-1": 216, "symmetry": "Ag", "area_percent_of_strongest": null, "kinetic_energy_and_motion": "O 83%, Mn 17%"}, {"frequency_cm-1": 231, "symmetry": "Eg", "area_percent_of_strongest": null, "kinetic_energy_and_motion": "Mn 61%, O 39%"}, {"frequency_cm-1": 232, "symmetry": "Ag", "area_percent_of_strongest": null, "kinetic_energy_and_motion": "Mn 63%, O 37%"}, {"frequency_cm-1": 253, "symmetry": "Ag", "area_percent_of_strongest": null, "kinetic_energy_and_motion": "O 65%, Mn 35%"}, {"frequency_cm-1": 261, "symmetry": "Eg", "area_percent_of_strongest": null, "kinetic_energy_and_motion": "Mn 66%, O 34%"}, {"frequency_cm-1": 415, "symmetry": "Eg", "area_percent_of_strongest": null, "kinetic_energy_and_motion": "O 99%"}, {"frequency_cm-1": 423, "symmetry": "Ag", "area_percent_of_strongest": null, "kinetic_energy_and_motion": "O 98%"}, {"frequency_cm-1": 429, "symmetry": "Ag", "area_percent_of_strongest": null, "kinetic_energy_and_motion": "O 98%"}, {"frequency_cm-1": 456, "symmetry": "Eg", "area_percent_of_strongest": null, "kinetic_energy_and_motion": "O 98%"}, {"frequency_cm-1": 624, "symmetry": "Eg", "area_percent_of_strongest": null, "kinetic_energy_and_motion": "O 100%; stretches W–O"}, {"frequency_cm-1": 679, "symmetry": "Eg", "area_percent_of_strongest": null, "kinetic_energy_and_motion": "O 100%; stretches W–O"}, {"frequency_cm-1": 801, "symmetry": "Ag", "area_percent_of_strongest": null, "kinetic_energy_and_motion": "O 100%; stretches W–O"}, {"frequency_cm-1": 806, "symmetry": "Ag", "area_percent_of_strongest": null, "kinetic_energy_and_motion": "O 100%; stretches W–O"}], "optical_modes_by_where_symmetry_allows_them": {"Raman": "9Ag + 9Eg", "infrared": "10Au + 10Eu"}, "mean_electronic_permittivity_in_PBEsol": null}, "ground_state": {"method": "r²SCAN+U", "program": "dft", "energy_above_hull_meV_per_atom": 14, "magnetic_order": "ferrimagnetic", "kind_of_order_is_decided_in_this_method": false}, "notes_on_the_results": {"notes": ["By the unsettled areas, the line of largest area, at 806 cm⁻¹ and of symmetry Ag, has an efficiency of 25465 × 10⁻⁹ per cm and steradian, and 45% of the area of all the lines. Together, they have 56660 × 10⁻⁹ per cm and steradian.", "The line at 801 cm⁻¹ is 69% as strong as the strongest, so the calculation's error could make them change places.", "In the vibration at 806 cm⁻¹, with the largest move of an atom taken as 0.1 Å, the first-order changes of length include +0.02 to +0.10 Å for W–O (1.92 to 1.93 Å long) and −0.09 to 0.00 Å for Mn–O (2.08 to 2.34 Å long, and changing most at 2.08).", "For the three strongest lines by the unsettled areas, the sites with at least 15% of the kinetic energy are: O2 (96%) in the Ag line at 806 cm⁻¹; O1 (96%) in the Ag line at 801 cm⁻¹; O2 (89%) in the Ag line at 423 cm⁻¹. An element's sites are numbered in the structure's order.", "With a least direct gap of only 0.97 eV in PBEsol, the Raman strengths are rough, and in our test a gap of 1.2 eV gave ZnO the wrong strongest line. They grow fast as a gap narrows, so any error in the gap shows in them, and a laser of 2.33 eV that is near the real gap, or above it, gives other strengths, by resonance.", "A separate calculation of its harmonic spectrum, by frozen waves, found no imaginary mode at its own wavevectors.", "The remaining notes are on the crystal's structure and ground state.", "The magnetic order is undecided, since the lowest states are too close to rank with confidence.", "The gap depends on the order: in r²SCAN+U and on the same k-points, another state, with opposed spins and no net moment, has a gap that is 0.32 eV wider."]}, "run_times": {"this_property": ["r²SCAN+U finite-difference Γ-point phonons with their ground state (20 atoms, 72 k-points, spin-polarised): 24 min on 16 vCPUs (AMD EPYC).", "PBEsol single point, 2 runs (20 atoms, 36 k-points, spin-polarised): 11 to 15 s each on 4 vCPUs (AMD EPYC).", "PBEsol single point (20 atoms, 168 k-points, spin-polarised): 14 s on 16 vCPUs (AMD EPYC).", "PBEsol DFPT Raman tensors and χ⁽²⁾ with their ground state (20 atoms, 4×4×4 k-mesh, 8×8×8 k-mesh for the field's response in a reduced basis, spin-polarised): 2.0 h on 32 vCPUs (Intel Xeon).", "PBEsol single point with band energies, 2 runs (20 atoms, 168 k-points, spin-polarised): 20 s (bands at 59 k-points) and 37 s (bands at 298 k-points) on 16 vCPUs (AMD EPYC).", "Together these used 69 vCPU-hours."]}}